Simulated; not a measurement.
{"formula": "PbZnSiO4", "space_group": "Pna2_1", "property": "refractive index and optical absorption", "method": {"name": "r²SCAN by independent particles, moved to HSE06's gap, without excitons, local fields, phonons or spin–orbit coupling", "program": "dft", "known_error": "In our tests on 54 crystals with direct gaps over 1.2 eV, it missed the refractive index measured below the gap by 3% on average, while Abbe numbers were about a quarter too high, and absorption near the edge was often only half the measured."}, "notes": ["If p, d or f levels of Pb form a band edge, spin–orbit coupling mixes them, which can brighten a weak or forbidden transition, though not one that parity forbids.", "The onsets share the error of HSE06's gap. In our tests on 56 compounds of Tl, Pb or Bi, HSE06 without spin–orbit coupling missed the measured gap by 0.5 eV on average, and was usually too wide.", "Coordinates of k are in the reciprocal axes of the conventional cell.", "The remaining notes are on the crystal's structure and ground state.", "The gap in r²SCAN is typically 20 to 30% too narrow, by our tests.", "With spin–orbit coupling a gap in r²SCAN is usually too narrow, so it needn't be nearer the real one than the gap without."], "caution": "Some of these results are doubtful; see the notes after them.", "structure": {"cell": {"a": 8.253, "b": 18.969, "c": 5.058}, "sites": [["Pb", "4a", 0.0361, 0.2307, 0], ["Pb", "4a", 0.1492, 0.4415, 0.0267], ["Zn", "4a", 0.0003, 0.0574, 0.4716], ["Zn", "4a", 0.1796, 0.6561, 0.9696], ["Si", "4a", 0.1986, 0.3226, 0.4735], ["Si", "4a", 0.2306, 0.0729, 0.9623], ["O", "4a", 0.036, 0.3544, 0.3223], ["O", "4a", 0.0698, 0.0351, 0.8331], ["O", "4a", 0.1107, 0.5254, 0.3993], ["O", "4a", 0.1507, 0.8714, 0.8886], ["O", "4a", 0.1696, 0.3191, 0.7894], ["O", "4a", 0.2016, 0.0804, 0.2812], ["O", "4a", 0.2196, 0.2433, 0.3455], ["O", "4a", 0.2486, 0.1519, 0.8353]], "relaxed_in": "r²SCAN", "starting_structure": "a measured one from the Crystallography Open Database"}, "values": {"refractive_index_at_long_wavelengths": 1.89, "electronic_permittivity": 3.58, "refractive_index_at_589_nm": 1.93, "refractive_index_at_589_nm_by_polarisation": {"along a": 1.92, "along b": 1.94, "along c": 1.93}, "birefringence_at_long_wavelengths": 0.014, "birefringence_at_589_nm": 0.016, "abbe_number": 31, "onset_of_direct_absorption_at_1_per_μm_eV": 4.75, "onset_above_band_gap_eV": 0.48, "onset_of_direct_absorption_at_10_per_μm_eV": 5.32, "direct_absorption_at_589_nm_per_μm": 0, "efficiency_of_an_ideal_solar_cell_0.5_μm_thick_by_direct_absorption_percent": 0.0}, "measured": ["Measured: refractive index 1.95 (larsenite, at 589 nm, single mean value for anisotropic crystal).", "Measured: refractive index 1.95 (larsenite, at 589 nm)."], "ground_state": {"method": "r²SCAN", "program": "dft", "energy_above_hull_meV_per_atom": 0, "magnetic_order": "none"}, "notes_on_the_results": {"notes": ["Every transition is moved up by 0.81 eV, which makes the least direct gap 4.64 eV, as in HSE06. The band gap in HSE06 is 4.28 eV, and without phonons nothing is absorbed between the two.", "The transition across r²SCAN's least direct gap, at the zone-boundary point k = (0, 0.5, 0.5), is forbidden or nearly so: its Kane energy 2|p|²/m is under 0.01 eV. The first transition at that point whose mean Kane energy is 1 eV or more lies 0.14 eV higher.", "The polarisations' onsets lie close together: their spread, from where one reaches 1 per μm to where all do, is 0.06 eV.", "Up to 12 eV, the mean ε₂, smoothed by 0.1 eV, has a peak of 4.6 at 7.1 eV.", "Spin–orbit coupling, which is left out, narrows the least direct gap by 0.22 eV, and may move the onsets by as much.", "The remaining notes are on the crystal's structure and ground state.", "The ground state's band edges weren't searched for again with spin–orbit coupling, so its gap with that may be too wide."]}, "run_times": {"this_property": ["HSE06 single point with band energies (56 atoms, 8 k-points, bands at 4 k-points): 38 s on 32 vCPUs (AMD EPYC).", "r²SCAN single point with independent-particle optics (56 atoms, 24 k-points, 12-point k-mesh for the optics, 384 bands, k·p interpolation between the k-points): 1.7 min on 16 vCPUs (AMD EPYC).", "r²SCAN single point with independent-particle optics (56 atoms, 24 k-points, 1 k-point for the optics, 96 empty bands): 52 s on 16 vCPUs (AMD EPYC).", "Together these used 61 vCPU-minutes."]}}